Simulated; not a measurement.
{"formula": "Ca3Zn3Te2O12", "space_group": "Ia-3d", "property": "band gap under pressure", "method": {"name": "r²SCAN, from cells of slightly less and more volume with the shape and atoms relaxed, at 0 K", "program": "dft", "known_error": "In our tests of r²SCAN on nine mostly stiff crystals without moments, the gap's dE/d ln V was on average 1.0 eV from the measured one and its dE/dP 7 meV per GPa, though a soft crystal's error per GPa can be many times that."}, "notes": ["The slopes leave out spin–orbit coupling, which can change them.", "The remaining notes are on the crystal's structure and ground state.", "The gap in r²SCAN is typically 20 to 30% too narrow, by our tests."], "values": {"gap_slope_with_pressure_meV_per_GPa": 44.5, "gap_slope_with_log_volume_eV": -5.36, "least_direct_gap_slope_with_log_volume_eV": -5.36, "hydrostatic_bulk_modulus_GPa": 121}, "structure": {"cell": {"a": 12.575}, "sites": [["Ca", "24c", 0.125, 0, 0.25], ["Zn", "24d", 0.375, 0, 0.25], ["Te", "16a", 0, 0, 0], ["O", "96h", 0.0268, 0.0499, 0.6429]], "relaxed_in": "r²SCAN", "starting_structure": "a measured one from the Crystallography Open Database"}, "ground_state": {"method": "r²SCAN", "program": "dft", "energy_above_hull_meV_per_atom": 0, "band_gap_eV": 3.03, "band_gap_with_spin_orbit_eV": 3.03, "magnetic_order": "none"}, "notes_on_the_results": {"notes": ["With 2% less and more volume (steps of 0.02 in ln V), and the shape and atoms relaxed, the pressure changes by +2.54 and −2.28 GPa, which is a bulk modulus of 121 GPa.", "The r²SCAN gap changes by +109 meV when squeezed and by −106 meV when stretched, so dE/d ln V is −5.36 eV and dE/dP is 44.5 meV per GPa.", "The gap stays direct, so the least direct gap has nearly the same slope."]}, "run_times": {"this_property": ["r²SCAN relaxation in a fixed cell, 3 runs (80 atoms, 4×4×4 k-mesh): from 27 s (1 step) to 61 s (4 steps) on 16 vCPUs (AMD EPYC), summing to 2.2 min.", "r²SCAN single point with band energies, 3 runs (80 atoms, 3×3×3 k-mesh, bands at 16 k-points): 30 to 31 s each on 16 vCPUs (AMD EPYC), summing to 92 s.", "Together these used 60 vCPU-minutes."]}}